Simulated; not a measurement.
{"formula": "Ba6Hf5S16", "space_group": "I4/mmm", "property": "dielectric response", "method": {"name": "r²SCAN perturbation theory for the field, and r²SCAN+rVV10 finite displacements for the vibrations, at 0 K", "program": "dft", "known_error": "In our tests against measurements, in r²SCAN, electronic permittivities over 5, in transition metals' compounds, were typically 16% too high (12 crystals), and static ones over 40 were from 6 to 130% too high, the largest worst (8, mostly measured at room temperature)."}, "notes": ["In our tests on crystals that have gaps under 1.5 eV and no Pb or Bi, the electronic permittivity was up to 40% off.", "The indices and the reflectance, at normal incidence, hold well below the gap and above the vibrations, and the polarisability is by Clausius and Mossotti's relation. A single permittivity is a mean over directions, and the single index and the reflectance follow from the mean electronic permittivity. The principal indices are listed lowest first, and the birefringence is their spread.", "Tensors have x along a and y in the plane of a and b, and a Born tensor is that of the atom at its site's listed position, with a row for each direction of the field. An element's sites are numbered in the structure's order.", "The listed frequencies are harmonic, at Γ and transverse, with each degenerate set given once. Stability away from Γ wasn't calculated.", "The values leave out spin–orbit coupling."], "caution": "Some of these results are doubtful; see the notes after them.", "structure": {"cell": {"a": 4.968, "c": 55.343}, "sites": [["Ba", "4e", 0, 0, 0.2821], ["Ba", "4e", 0, 0, 0.3672], ["Ba", "4e", 0, 0, 0.4555], ["Hf", "2a", 0, 0, 0], ["Hf", "4e", 0, 0, 0.0903], ["Hf", "4e", 0, 0, 0.1813], ["S", "4c", 0, 0.5, 0], ["S", "4e", 0, 0, 0.045], ["S", "4e", 0, 0, 0.135], ["S", "4e", 0, 0, 0.2261], ["S", "8g", 0, 0.5, 0.0897], ["S", "8g", 0, 0.5, 0.1788]], "relaxed_in": "r²SCAN+rVV10", "starting_structure": "a calculated one from the Materials Project"}, "values": {"static_permittivity": 53.3, "electronic_permittivity": 7.29, "ionic_permittivity": 46.0, "refractive_index": 2.7, "principal_refractive_indices": [2.656, 2.722, 2.722], "birefringence": 0.066, "reflectance_below_the_gap": 0.211, "electronic_polarisability_Å3_per_formula_unit": 110, "static_permittivity_tensor": [[63.7, 0, 0], [0, 63.7, 0], [0, 0, 32.5]], "electronic_permittivity_tensor": [[7.41, 0, 0], [0, 7.41, 0], [0, 0, 7.06]], "born_charges_e": [{"site": "Ba1", "mean": 2.88, "tensor": [[2.54, 0, 0], [0, 2.54, 0], [0, 0, 3.57]]}, {"site": "Ba2", "mean": 2.83, "tensor": [[2.92, 0, 0], [0, 2.92, 0], [0, 0, 2.65]]}, {"site": "Ba3", "mean": 2.8, "tensor": [[2.91, 0, 0], [0, 2.91, 0], [0, 0, 2.58]]}, {"site": "Hf1", "mean": 7.25, "tensor": [[7.52, 0, 0], [0, 7.52, 0], [0, 0, 6.7]]}, {"site": "Hf2", "mean": 7.2, "tensor": [[7.46, 0, 0], [0, 7.46, 0], [0, 0, 6.69]]}, {"site": "Hf3", "mean": 7.01, "tensor": [[7.28, 0, 0], [0, 7.28, 0], [0, 0, 6.47]]}, {"site": "S1", "mean": -3.39, "tensor": [[-2.18, 0, 0], [0, -6.08, 0], [0, 0, -1.9]]}, {"site": "S2", "mean": -3.26, "tensor": [[-2.18, 0, 0], [0, -2.18, 0], [0, 0, -5.43]]}, {"site": "S3", "mean": -3.26, "tensor": [[-2.18, 0, 0], [0, -2.18, 0], [0, 0, -5.42]]}, {"site": "S4", "mean": -3.07, "tensor": [[-2.12, 0, 0], [0, -2.12, 0], [0, 0, -4.96]]}, {"site": "S5", "mean": -3.38, "tensor": [[-2.2, 0, 0], [0, -6.03, 0], [0, 0, -1.9]]}, {"site": "S6", "mean": -3.31, "tensor": [[-2.19, 0, 0], [0, -5.84, 0], [0, 0, -1.9]]}], "infrared_active_frequencies_cm-1": [26, 39, 53, 54, 55, 66, 68, 80, 80, 88, 91, 105, 112, 117, 119, 130, 135, 200, 203, 315, 347, 348, 349, 391, 421], "permittivity_that_each_adds": [0.92, 0.12, 0.05, 0.0, 1.81, 0.86, 0.24, 27.5, 0.02, 2.21, 0.03, 0.02, 2.89, 4.44, 2.32, 0.01, 0.0, 0.0, 0.0, 0.82, 0.36, 0.01, 1.26, 0.07, 0.0], "other_optical_frequencies_cm-1": [23, 36, 46, 54, 55, 67, 74, 82, 88, 99, 101, 102, 113, 116, 119, 125, 127, 140, 141, 143, 199, 207, 346, 347, 349, 413, 428], "highest_polar_longitudinal_frequency_cm-1": 422}, "ground_state": {"method": "r²SCAN+rVV10", "program": "dft", "energy_above_hull_meV_per_atom": 17, "magnetic_order": "none"}, "notes_on_the_results": {"notes": ["The least direct gap is only 1.24 eV in r²SCAN+rVV10, whose gaps are usually too narrow, so the electronic permittivity and the figures that grow with it may be too large. In our tests r²SCAN's ε∞ was 7% above measurement in GaAs, but 29% in Cu₂O, whose band edge has d states.", "Of the 46.0 that the ions add to the mean permittivity, 27.5 comes from the vibration at 80 cm⁻¹ (kinetic energy 76% S and 24% Hf) and 4.44 from that at 117 cm⁻¹ (53% S, 37% Hf and 11% Ba). The lowest vibration that adds 0.1 or more is at 26 cm⁻¹ (44% Ba, 42% Hf and 14% S), and adds 0.92. The polar vibrations' mean frequency, weighted by what each adds and taken over inverse squares, is 78 cm⁻¹.", "The lowest optical vibration's kinetic energy is 42% Hf, 41% Ba and 16% S, and the highest one's 98% S.", "The structure's symmetry forbids piezoelectricity.", "The remaining notes are on the crystal's structure and ground state.", "At its size, the gap in r²SCAN+rVV10 is typically 20 to 40% too narrow, by our tests, and can be under half the real one."]}, "run_times": {"this_property": ["r²SCAN+rVV10 finite-difference Γ-point phonons with their ground state, 2 runs (27 atoms): 5.0 min (49 k-points) and 9.6 min (169 k-points) on 16 vCPUs (AMD EPYC).", "r²SCAN DFPT permittivity and Born charges with their ground state (27 atoms, 49 k-points, further k-points of its own for the field's response): 4.1 min on 16 vCPUs (AMD EPYC).", "Together these used 5.0 vCPU-hours."]}}